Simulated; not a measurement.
{"formula": "KTiIO6", "space_group": "P312", "property": "spin–orbit splittings at the band edges", "method": {"name": "r²SCAN with spin–orbit coupling", "program": "dft", "known_error": "In our tests on 11 semiconductors with no atom heavier than tellurium, r²SCAN's split-off energies were typically 5% under the measured ones (in Carrier and Wei, arXiv:cond-mat/0403409), while its gaps are usually too narrow, and its spin splittings have had only one test against measurement (Sakano et al., arXiv:1205.3005)."}, "notes": ["The bands, and so the gap, were made self-consistent with spin–orbit coupling, with no atom moved.", "Coordinates of k are in the reciprocal axes of the conventional cell.", "The remaining notes are on the crystal's structure and ground state.", "The gap in r²SCAN is typically 20 to 30% too narrow, by our tests."], "structure": {"cell": {"a": 5.17, "c": 5.934}, "sites": [["K", "1a", 0, 0, 0], ["Ti", "1d", "1/3", "2/3", 0.5], ["I", "1f", "2/3", "1/3", 0.5], ["O", "6l", 0.3924, 0.0124, 0.6803]], "relaxed_in": "r²SCAN", "starting_structure": "a calculated one, made by putting other elements into a structure from the Materials Project or the Crystallography Open Database and relaxing it with the learned potential PET-OMat"}, "values": {"r²SCAN_gap_without_the_coupling_eV": 2.57, "r²SCAN_gap_with_the_coupling_eV": 2.58, "valence_top_at": "near k = (0.49, 0.02, 0.01)", "conduction_bottom_at": "Γ", "valence_spin_splitting_meV": 1, "valence_spin_splitting_coefficient_α_eV_Å": "under 0.05", "conduction_spin_splitting_meV": 0, "conduction_spin_splitting_coefficient_α_eV_Å": "under 0.05"}, "ground_state": {"method": "r²SCAN", "program": "dft", "energy_above_hull_meV_per_atom": 12, "magnetic_order": "none"}, "notes_on_the_results": {"notes": ["Without the coupling, neither edge is a threefold level that lies clear of the other bands, so no split-off energy is given.", "Spins at the valence edge: the band's two branches lie within 1 meV of each other. Near M they have no splitting that is linear in k, or one with a coefficient under 0.05 eV Å. The fit gives about 0.014, which is too small to be resolved here.", "Spins at the conduction edge: the band's two branches lie within 1 meV of each other. Near Γ they have no splitting that is linear in k, or one with a coefficient under 0.05 eV Å."]}, "run_times": {"this_property": ["r²SCAN+SOC single point with band energies (9 atoms, 81 k-points, with a search for the band edges over many further k-points): 17 s on 16 vCPUs (Intel Xeon)."]}}